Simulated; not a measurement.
{"formula": "TlBiF4", "space_group": "P2_1/m", "property": "relaxed structure and formation energy", "method": {"name": "r²SCAN", "program": "dft", "known_error": "On oxides and halides in our tests, it missed measured formation enthalpies by 0.07 eV per atom and volumes by 1% on average. Its competing phases and elements may have used any of our builds. Put on one zero, their energies agreed within 0.13 meV per atom in nine of ten, but about one magnetic run in fifty ended in another state."}, "notes": ["A learned potential took the relaxation's first steps, and DFT finished it. No distortion of lower symmetry was looked for, except any that an order of spins or orbitals brings, so the crystal may be unstable against one.", "The values with spin–orbit coupling rest on a further run, with no atom moved. All the others leave it out. In our tests on four compounds of Pb, formation energies lay 0.12 eV per atom below measured enthalpies on average without the coupling, and 0.03 below with it.", "The hull is built from a list of measured and predicted phases of these elements, in the same method. Most of those were relaxed by a learned potential and then loosely by DFT, which in a few left the potential's cell as it was.", "Without spin–orbit coupling, which lowers free atoms of Tl, Pb, Bi and Po, the cohesive energy is too high.", "A label such as F1 counts that element's sites, in the structure's order.", "The formation energy is relative to hcp Tl, rhombohedral Bi and F₂ molecules.", "The relaxed crystal is itself among the listed phases, one from the Materials Project.", "Without spin–orbit coupling, the gap in r²SCAN of a compound of Pb, Bi or Po can be far wider than the real one, as it is in PbTe and Bi₂Te₃.", "With spin–orbit coupling a gap in r²SCAN is usually too narrow, so it needn't be nearer the real one than the gap without."], "caution": "Some of these results are doubtful; see the notes after them.", "structure": {"cell": {"a": 6.321, "b": 3.726, "c": 8.386, "beta": 97.01}, "sites": [["Tl", "2e", 0.2464, 0.25, 0.1037], ["Bi", "2e", 0.2608, 0.25, 0.6112], ["F", "2e", 0.4714, 0.25, 0.8502], ["F", "2e", 0.4804, 0.25, 0.3872], ["F", "2e", 0.8448, 0.25, 0.2485], ["F", "2e", 0.8786, 0.25, 0.5767]], "relaxed_in": "r²SCAN", "before_relaxation": {"source": "a calculated one from the Materials Project", "space_group": "P2_1/m", "cell": {"a": 6.3, "b": 3.706, "c": 8.342, "beta": 97.25}, "sites": [["Tl", "2e", 0.2427, 0.25, 0.0986], ["Bi", "2e", 0.2624, 0.25, 0.6104], ["F", "2e", 0.4753, 0.25, 0.8514], ["F", "2e", 0.4785, 0.25, 0.387], ["F", "2e", 0.8426, 0.25, 0.2465], ["F", "2e", 0.8781, 0.25, 0.5749]]}}, "values": {"formation_energy_eV_per_atom": -2.391, "energy_above_hull_meV_per_atom": 0, "cohesive_energy_eV_per_atom": 3.7, "band_gap_eV": 4.21, "gap_is_direct": false, "least_direct_gap_eV": 4.43, "density_g_per_cm3": 8.29, "volume_Å3_per_atom": 16.34, "magnetic_order": "none", "formation_energy_with_spin_orbit_eV_per_atom": -2.257, "band_gap_with_spin_orbit_eV": 3.7, "least_direct_gap_with_spin_orbit_eV": 4.19, "dimensions_of_bonding": 3, "is_polar": false, "nearest_neighbours_Å": {"Bi–F": 2.27, "Tl–F": 2.58}, "neighbours": {"Tl": "5 F at 2.58 to 2.94 Å [4 more F at 3.43 to 3.48 Å]", "Bi": "9 F at 2.27 to 2.53 Å", "F1": "1 Bi at 2.27 Å and 3 Tl (2 at 2.58 and 1 at 2.70 Å)", "F2": "3 Bi (1 at 2.47 and 2 at 2.48 Å) and 1 Tl at 2.64 Å", "F3": "2 Bi at 2.34 Å (105° apart) and 1 Tl at 2.94 Å", "F4": "3 Bi (1 at 2.40 and 2 at 2.53 Å)"}, "shortest_distances_of_other_pairs_Å": {"Tl–Tl": 3.73, "Bi–Bi": 3.73}, "lowest_mixture_of_other_formulas": [{"formula": "TlBi3F10", "space_group": "Fm-3m", "share_of_atoms": 0.778, "formation_energy_eV_per_atom": -2.524, "structure_is_from": "the Materials Project"}, {"formula": "TlF", "space_group": "Pbcm", "share_of_atoms": 0.222, "formation_energy_eV_per_atom": -1.882, "structure_is_from": "the Materials Project"}], "energy_above_that_mixture_meV_per_atom": -10}, "notes_on_the_results": {"notes": ["Through its 5 F, Tl shares edges with 2 Tl and 2 Bi, and corners with 2 Tl (Tl–F–Tl 93°) and 4 Bi. Through its 9 F, Bi shares faces with 2 Bi, edges with 2 Tl and 4 Bi, and corners with 4 Tl.", "Another structure of this formula, one built by analogy with a form of TlSbF₄, in space group P2_1/c, lies 5 meV per atom below the crystal, which counts as a tie, and its volume is about 2% larger.", "No moments survive from a start with parallel spins.", "The band gap is indirect, from a point near k = (0, 0.33, 0.44) to a point near k = (0.5, 0.48, −0.06). The least direct gap lies at a point near k = (0.04, 0.43, 0). Here k is in the reciprocal axes of the conventional cell."]}, "run_times": {"relaxation_and_ground_state": ["The learned potential PET-MAD, first guess at the structure, which DFT may not use (12 atoms): 10 s on 4 vCPUs (AMD EPYC).", "r²SCAN single point, 2 runs (12 atoms): 5 s (36 k-points) and 17 s (48 k-points, spin-polarised) on 4 vCPUs (Intel Xeon).", "r²SCAN relaxation, 2 runs (12 atoms): 13 s (48 k-points, 8 steps) and 14 s (200 k-points, 2 steps) on 4 vCPUs (Intel Xeon).", "r²SCAN single point with band energies, 2 runs (12 atoms, 48 k-points): 2 s (bands at 38 k-points) and 3 s (bands at 115 k-points) on one H100 GPU.", "r²SCAN single point with band energies (12 atoms, 48 k-points, bands at 63 k-points): 13 s on 4 vCPUs (AMD EPYC).", "r²SCAN+SOC single point with band energies, 2 runs (12 atoms, 36 k-points): 23 s (with a search for the band edges over many further k-points) and 37 s (bands at 16 k-points) on 4 vCPUs (Intel Xeon).", "Together these used 8.8 vCPU-minutes and 5 s of an H100."]}}